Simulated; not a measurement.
{"step": "H2* + Cl* → HCl* + H*", "face": "IrSi(011)", "about": "Part of a network of reactions for the thermal atomic layer deposition of IrSi on itself. The slab was cut from the crystal at rev-vdW-DF2's lattice (a = 5.556, b = 3.295, c = 6.265 Å), and is 7.4 Å thick, with its lowest 50% of atoms held and Si outermost. In rev-vdW-DF2 it had the lowest surface energy, by only 1 to 3%, of 38 endings of 9 low-index faces that aren't polar, each in its smallest cell, at chemical potentials midway between those of the film's equilibria with its two neighbouring solids. In rev-vdW-DF2's tests of this slab with Cl, CO and an adatom, a finer k-mesh than the energies' moved an energy of adsorption by up to 0.03 eV (1.6%), and more held layers by 0.07 eV (4.1%), where the percentages are of those energies' mean size.", "method": "Plane-wave PAW DFT in our DFT code. rev-vdW-DF2 made the structures and vibrations, from starts that learned potentials proposed, and r²SCAN+rVV10, optB88-vdW and RPBE are single points on those structures. optB88-vdW is close kin to rev-vdW-DF2, so their agreement shows little, and RPBE has no dispersion, so it binds large fragments too weakly. A star marks what is adsorbed. Each fragment is alone in its cell on a clean face, where a film that grows is crowded and rough. Energies are electronic, with no zero-point energy unless they say so. The slab is Ir48Si48, with its lowest 48 atoms held, in a cell of 1.57 nm² by 22.5 Å, with a dipole correction. Its k-mesh is 2×2 shifted for structures and 2×2 shifted for energies, which are extrapolated from a Gaussian smearing of 0.2 eV. Each energy had a search for lower electronic states. rev-vdW-DF2's also tested for a magnet, and the other methods have spin only where it found one. Wavenumbers are with the slab held still, so by the reduced mass the stretch of a bond to one of its atoms is too low, by up to about half where that atom is much the lighter. Reactants and products are each at their lowest found, and apart, from runs that aren't among those timed here. For a metal complex that any cycle doses, a whole silane, H2, O2, O3 and N2O, that is only among the forms in which it lands from the gas. Atoms count as bonded within 1.22 times the sum of their covalent radii plus 0.1 Å, and hollows of different stacking aren't told apart.", "search": "The learned potential PET-MAD began 18 scans and 40 guesses with the bonds half made, and refined the lowest, which it also tried at 24 other places. Another learned potential climbed from 32 copies of the lowest tops. DFT tried 1 of the lowest paths, and a lower one may exist. Moves between sites and conformers are taken to be faster than the step. One calculator jumped between all these structures, which is the likely cause of any warning on its trajectory's energy.", "known_errors": ["Against 15 barriers of small molecules on Ru, Rh, Ir and NiAl, derived from measurements (three are those of functionals that match molecular beams, one of them RPBE), the mean absolute error was 0.41 eV (46% of the mean size) in rev-vdW-DF2, 0.50 (55%) in r²SCAN+rVV10, 0.35 (39%) in optB88-vdW and 0.16 (18%) in RPBE. On average rev-vdW-DF2 put the 7 from the gas 0.56 eV (77%) too low, the 5 splittings on the surface 0.29 eV (31%) too low and the 3 recombinations 0.28 eV (22%) too high. In rev-vdW-DF2, 29 differences between them of over 0.2 eV (0.87 on average) were 58% off, and 86% had the right sign. So rev-vdW-DF2 missed our pass mark (0.2 eV and 25%, with differences under 50% off and 85% right in sign). RPBE met it. Trends between faces are barely tested. No measured case had a halogen, a precursor or a large ligand, or was on Mo or a silicide.", "A random 162 steps were searched again on PET-MAD alone, about three times as hard and from another seed. In rev-vdW-DF2 its top was over 0.1 eV lower (about 14% of a typical barrier) in 24, and that much higher in 11. Only 10 of the lower ones were converged saddles that lead to the products, and those were at most 0.5 eV lower.", "As a test of the program alone, VASP made r²SCAN+rVV10 single points on the same structures for 1099 steps of smaller fragments without spin. Its barriers differed from our DFT code's by a mean 0.004 eV (0.6% of their mean size), and by at most 0.03."], "outcome": "The top is a saddle that was converged on DFT's forces, with a negative curvature along its mode. DFT relaxations from its two sides gave the structures before and after it. Those could stop at 0.05 eV/Å, so either may be a shelf and no true minimum.", "top_above_the_reactants_eV": {"rev-vdW-DF2": 0.94, "r²SCAN+rVV10": 0.92, "optB88-vdW": 1.02, "RPBE": 1.05, "range": "0.13 eV, 13% of their mean size (0.10 eV without RPBE)"}, "reaction_energy_eV": {"rev-vdW-DF2": 0.73, "r²SCAN+rVV10": 0.68, "optB88-vdW": 0.82, "RPBE": 0.84, "range": "0.16 eV, 21% of their mean size (0.14 eV without RPBE)", "signs": "agree"}, "rates": {"about": "By transition-state theory, at kT/h over the highest in free energy of the top and the two sides, with no tunnelling, diffusion or count of equivalent paths. Where two fragments meet, a constant is per site, and is to be multiplied by both coverages. The adsorbate's atoms vibrate harmonically on a rigid slab, with imaginary modes and those under 50 cm⁻¹ raised to that, which understates the entropy of what is loosely bound.", "°C": [200, 300, 400], "forward": {"rev-vdW-DF2_zero_point_change_to_the_top_eV": 0.0, "rev-vdW-DF2_prefactor_over_the_top_at_300_°C_per_s": "1.6e+10", "log10_rate_constant_per_s": {"rev-vdW-DF2": [0.3, 1.9, 3.0], "r²SCAN+rVV10": [0.5, 2.1, 3.1], "optB88-vdW": [-0.5, 1.2, 2.4], "RPBE": [-0.8, 1.0, 2.2], "range": [1.3, 1.1, 0.9], "range_without_RPBE": [1.0, 0.9, 0.7]}}, "backward": {"rev-vdW-DF2_zero_point_change_to_the_top_eV": -0.04, "rev-vdW-DF2_prefactor_over_the_top_at_300_°C_per_s": "4.6e+11", "log10_rate_constant_per_s": {"rev-vdW-DF2": [9.9, 10.1, 10.3], "r²SCAN+rVV10": [9.6, 9.9, 10.2], "optB88-vdW": [10.0, 10.3, 10.5], "RPBE": [10.0, 10.2, 10.4], "range": [0.4, 0.4, 0.3], "range_without_RPBE": [0.4, 0.4, 0.3]}}}, "in_rev-vdW-DF2": {"apart": {"H2*": "no bond to the slab", "Cl*": "Cl to 1 Si", "HCl*": "no bond to the slab", "H*": "H to 1 Ir"}, "along_the_path": {"before": {"eV_against_the_top_on_the_structures_mesh": -0.93, "parting_H1–H2_Å": 0.75, "forming_H2–Cl3_Å": 3.3, "bonded": "Cl to 1 Si"}, "top": {"eV_against_the_top_on_the_structures_mesh": 0.0, "parting_H1–H2_Å": 1.14, "forming_H2–Cl3_Å": 1.49, "bonded": "H to 1 Si; Cl to 1 Si"}, "after": {"eV_against_the_top_on_the_structures_mesh": -0.11, "parting_H1–H2_Å": 1.82, "forming_H2–Cl3_Å": 1.31, "bonded": "H to 1 Si"}}, "at_the_top": {"bonds_to_the_slab_Å": {"H1–Si(s)": [1.62], "Cl3–Si(s)": [2.43]}, "own_bonds_Å": {"H2–Cl3": 1.49}, "bader_charge_e": -0.65, "bader_charges_e": {"H1": -0.53, "H2": 0.33, "Cl3": -0.45}, "work_function_eV": {"clean": 4.95, "with_it": 4.89}, "largest_move_of_a_slab_atom_Å": 0.17, "wavenumbers_cm-1": "533i 59 136 269 462 854 875 1087 1671", "structure_Å": "H1 0.00 0.00 1.71; H2 0.32 1.04 2.04; Cl3 0.74 2.43 2.41; Si(s) -0.23 -0.25 0.13; Si(s) 1.00 2.99 0.06"}}, "run_times": ["a search for a fragment's poses with the learned potential PET-MAD (98 atoms): 167 s on 16 vCPUs (AMD EPYC).", "a search for a step's saddles with the learned potential PET-MAD (99 atoms): 2,145 s on 16 vCPUs (AMD EPYC).", "rev-vdW-DF2 search for a saddle and its ends in our DFT code, with the learned potential PET-MAD choosing the steps (99 atoms): 826 s on 16 vCPUs (Intel Xeon).", "rev-vdW-DF2 relaxation of a slab in our DFT code (96 atoms): 55 s on 16 vCPUs (AMD EPYC).", "rev-vdW-DF2 single point on a slab in our DFT code, with a search for lower electronic states, 3 runs (96 to 99 atoms): 24 to 241 s each on 16 vCPUs (AMD EPYC).", "r²SCAN+rVV10 single point on a slab in our DFT code, with a search for lower electronic states, 2 runs (96 to 99 atoms): 126 to 502 s each on 16 vCPUs (AMD EPYC, Intel Xeon).", "optB88-vdW single point on a slab in our DFT code, with a search for lower electronic states, 2 runs (96 to 99 atoms): 24 to 32 s each on 16 vCPUs (AMD EPYC).", "RPBE single point on a slab in our DFT code, with a search for lower electronic states, 2 runs (96 to 99 atoms): 22 to 25 s each on 16 vCPUs (AMD EPYC).", "searches for saddles and their ends with a learned potential, and not DFT (99 atoms): 17 s on one shared H100.", "rev-vdW-DF2 force constants of an adsorbate by finite differences in our DFT code (99 atoms): 294 s on 16 vCPUs (AMD EPYC)."]}